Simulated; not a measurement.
{"formula": "Ba2Sr9Ca", "space_group": "P4/mmm", "property": "relaxed structure and formation energy", "method": {"name": "r²SCAN", "program": "dft", "known_error": "On alloys and other crystals with few anions or none in our tests, it missed measured formation enthalpies by 0.05 eV per atom and volumes by 1.5% on average. Its competing phases and elements may have used any of our builds. Put on one zero, their energies agreed within 0.13 meV per atom in nine of ten, but about one magnetic run in fifty ended in another state."}, "notes": ["A learned potential took the relaxation's first steps, and DFT finished it. No distortion of lower symmetry was looked for, except any that an order of spins or orbitals brings, so the crystal may be unstable against one.", "The hull is built from a list of measured and predicted phases of these elements, in the same method. Most of those were relaxed by a learned potential and then loosely by DFT, which in a few left the potential's cell as it was.", "The states at the Fermi level are averaged over about 0.1 eV.", "A label such as Sr1 counts that element's sites, in the structure's order.", "The formation energy is relative to bcc Ba, fcc Sr (ferromagnetic in r²SCAN, unlike the real metal; the moments lower that metal by about 8 meV per Sr atom) and fcc Ca.", "Our list of phases has no other structure of this formula, so none was compared."], "caution": "Some of these results are doubtful; see the notes after them.", "values": {"formation_energy_eV_per_atom": 0.013, "energy_above_hull_meV_per_atom": 23, "cohesive_energy_eV_per_atom": 1.85, "band_gap_eV": 0.0, "states_at_fermi_level_per_eV_per_atom": 0.84, "unenhanced_sommerfeld_coefficient_mJ_per_K2_per_mol_of_atoms": 1.99, "density_g_per_cm3": 2.64, "volume_Å3_per_atom": 57.86, "magnetic_order": "ferromagnetic", "kind_of_order_is_decided_in_this_method": true, "net_moment_μB_per_formula_unit": 2.04, "dimensions_of_bonding": 3, "is_polar": false, "nearest_neighbours_Å": {"Sr–Ca": 4.21, "Sr–Sr": 4.21, "Ba–Sr": 4.34}, "neighbours": {"Ba": "12 Sr (4 at 4.34, 4 at 4.41 and 4 at 4.42 Å) [cuboctahedron]", "Sr1": "8 Sr at 4.21 Å and 4 Ca at 4.34 Å [cuboctahedron]", "Sr2": "8 Sr (4 at 4.34 and 4 at 4.42 Å) and 4 Ba at 4.41 Å [cuboctahedron]", "Sr3": "4 Ba at 4.34 Å and 8 Sr (4 at 4.40 and 4 at 4.42 Å) [cuboctahedron]", "Sr4": "8 Sr (2 at 4.21, 4 at 4.34 and 2 at 4.40 Å), 2 Ca at 4.21 Å and 2 Ba at 4.42 Å [cuboctahedron]", "Ca": "12 Sr (8 at 4.21 and 4 at 4.34 Å) [cuboctahedron]"}, "lowest_mixture_of_other_formulas": [{"formula": "BaSr17", "space_group": "C2/m", "share_of_atoms": 0.469, "formation_energy_eV_per_atom": -0.006, "structure_is_by_analogy": true}, {"formula": "BaSr", "space_group": "C2/m", "share_of_atoms": 0.281, "formation_energy_eV_per_atom": -0.016, "structure_is_by_analogy": true}, {"formula": "Sr2Ca", "space_group": "P-3m1", "share_of_atoms": 0.25, "formation_energy_eV_per_atom": -0.01, "structure_is_from": "our own calculations"}], "energy_above_that_mixture_meV_per_atom": 23}, "structure": {"cell": {"a": 6.136, "c": 18.44}, "sites": [["Ba", "2g", 0, 0, 0.3285], ["Sr", "1c", 0.5, 0.5, 0], ["Sr", "2e", 0, 0.5, 0.5], ["Sr", "2h", 0.5, 0.5, 0.3273], ["Sr", "4i", 0, 0.5, 0.156], ["Ca", "1a", 0, 0, 0]], "relaxed_in": "r²SCAN", "before_relaxation": {"source": "a calculated one from the Alexandria database", "space_group": "P4/mmm", "cell": {"a": 6.056, "c": 18.1}, "sites": [["Ba", "2g", 0, 0, 0.328], ["Sr", "1c", 0.5, 0.5, 0], ["Sr", "2e", 0, 0.5, 0.5], ["Sr", "2h", 0.5, 0.5, 0.3277], ["Sr", "4i", 0, 0.5, 0.1567], ["Ca", "1a", 0, 0, 0]]}}, "notes_on_the_results": {"notes": ["The relaxed crystal is itself among the listed phases, one from Alexandria.", "DFT often gives a metal weak moments that the real one lacks, so this one's may not be real."]}, "run_times": {"relaxation_and_ground_state": ["The learned potential PET-MAD, first guess at the structure, which DFT may not use (12 atoms): 12 s on 4 vCPUs (Intel Xeon).", "r²SCAN single point, 10 runs (12 atoms): from 14 s (50 k-points, light settings) to 2.0 min (50 k-points, spin-polarised, light settings) on 4 vCPUs (AMD EPYC), summing to 11 min.", "r²SCAN single point (24 atoms, 32 k-points, spin-polarised, light settings): 30 s on 16 vCPUs (AMD EPYC).", "r²SCAN relaxation, 5 runs (12 atoms): from 12 s (128 k-points, 5 steps) to 95 s (64 k-points, spin-polarised, 9 steps) on 16 vCPUs (AMD EPYC), summing to 3.0 min.", "r²SCAN single point with band energies (12 atoms, 128 k-points, bands at 61 k-points, spin-polarised): 56 s on 16 vCPUs (AMD EPYC).", "Together these used 1.9 vCPU-hours."]}}